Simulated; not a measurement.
{"formula": "K2TcBr4Cl2", "space_group": "C2/m", "property": "effective masses", "method": {"name": "r²SCAN+rVV10 without spin–orbit coupling or phonons, as the bare bands' conductivity masses, averaged over each edge's carriers at 300 K", "program": "The DFT code and BoltzTraP2 26.3.1", "known_error": "We have no test on magnets, whose masses depend strongly on the functional."}, "notes": ["A carrier's mass is the harmonic mean over directions.", "The distance to the next band is the least at one k-point, among the states within 0.1 eV of the edge.", "The masses are averaged over magnetic domains.", "The moments are held in their order, which a real crystal may have lost at 300 K. Another order, even of nearly the same energy, can halve or double a heavy mass.", "The remaining notes are on the crystal's structure and ground state.", "Without a U, the gap in r²SCAN+rVV10 of a compound with moments on an open d shell can be several times too narrow.", "r²SCAN+rVV10 can choose the wrong magnetic order, or give one to a crystal that really has none."], "caution": "Some of these results are doubtful; see the notes after them.", "values": {"electron_mass_mₑ": 3.0, "electron_masses_by_direction_mₑ": {"normal to the bc plane": 2.2, "along c": 3.5, "along b": 3.6}, "electron_density_of_states_mass_mₑ": 3.7, "effective_density_of_conduction_states_at_300_K_per_cm3": 1.8e+20, "distance_to_the_next_conduction_band_of_its_spin_eV": 0.03, "hole_mass_mₑ": 2.5, "hole_masses_by_direction_mₑ": {"normal to the bc plane": 1.6, "along c": 3.2, "along b": 3.3}, "hole_density_of_states_mass_mₑ": 3.3, "effective_density_of_valence_states_at_300_K_per_cm3": 1.5e+20, "distance_to_the_next_valence_band_of_its_spin_eV": 0.07}, "structure": {"cell": {"a": 12.1, "b": 7.221, "c": 7.375, "beta": 127.06}, "sites": [["K", "4i", 0.2485, 0, 0.7266], ["Tc", "2a", 0, 0, 0], ["Br", "8j", 0.0285, 0.2453, 0.788], ["Cl", "4i", 0.2408, 0, 0.2889]], "relaxed_in": "r²SCAN+rVV10", "starting_structure": "a calculated one from the Alexandria database"}, "ground_state": {"method": "r²SCAN+rVV10", "program": "dft", "energy_above_hull_meV_per_atom": 2, "magnetic_order": "antiferromagnetic"}, "notes_on_the_results": {"notes": ["HSE06 puts a band edge in another valley, so the masses may differ from these.", "The magnetic cell is twice as large as the crystal's primitive cell. That folds the bands, so the next band can be the same one, brought from another wavevector."]}, "run_times": {"this_property": ["r²SCAN+rVV10 single point with band energies, 5 runs (18 atoms, 72 k-points, spin-polarised): from 35 s (bands at 263 k-points) to 1.8 min (bands at 320 k-points) on 16 vCPUs (AMD EPYC), summing to 4.7 min.", "BoltzTraP2, band interpolation and Boltzmann transport (18 atoms, 18 bands, 578 irreducible k-points): 7 s on 4 vCPUs (AMD EPYC).", "Together these used 76 vCPU-minutes."]}}